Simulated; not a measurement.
{"reaction": "[Al(OMe)3]2 → 2 Al(OMe)3", "what": "Splitting the dimer of trimethoxoaluminium, in the gas", "ligands": {"OMe": "methoxo"}, "about": "Each species is calculated as one uncharged molecule in vacuum, in its lowest form found, whatever its form in a real solid, liquid or vapour. Molecules are chosen to fill series, and some have never been made.", "series": ["Splitting the dimer of M(OMe)3, in the gas", "Splitting the dimer of AlZ3, in the gas"], "method": {"program": "The DFT code, in Gaussian basis sets, with all electrons and scalar relativity (X2C).", "structures": "Shapes, conformers and spins were searched with the learned potential OrbMol-v2. The lowest few of each spin were then relaxed in PBE0-D3(BJ), which also gave the harmonic vibrations. That used x2c-TZVPPall on C and H, and the energies' basis on other atoms.", "energies": "Single points on those structures, each with a search for lower electronic states, in x2c-TZVPPall (quadruple zeta from K on) with added diffuse functions, and with no counterpoise correction. Open shells are unrestricted, and so is a singlet where that lowers it. Each species has the spin that is lowest in ωB97M-V, which is the main method. ωB97M(2) is a double hybrid.", "CCSD(T)": "On restricted Hartree–Fock orbitals, in x2c-TZVPPall, plus MP2's change on going to x2c-QZVPPall with added diffuse functions. Hf to Hg instead have cc-pwCVTZ-PP and cc-pwCVQZ-PP, with core potentials. The valence is correlated, with any shells just under it, and the rest is frozen. It isn't extrapolated to a complete basis.", "thermal_terms": "An ideal gas at 1 bar, of rigid rotors with PBE0-D3(BJ)'s unscaled harmonic vibrations. The entropy of modes under about 100 cm⁻¹ is damped by Grimme's formula. Only one conformer counts, so entropies and free energies of floppy molecules are rough. All the methods share these terms, and the spin–orbit shift.", "charges_and_bond_orders": "Intrinsic charges and spin populations come from the DFT code's own form of intrinsic atomic orbitals, and bond orders are Wiberg–Mayer indices in similar orbitals.", "spin_orbit_coupling": "Only degenerate radicals' first-order lowering is counted, from their PBE0 orbitals, or for a free atom from the DFT code's built-in PBE atom."}, "check_against_measurements": "This reaction counts as unchecked, as the check had too few cases like it. On 20 measured enthalpies of splitting dimers (halides of Li, Na, K, Al, Ga, In, Sn and Fe, and Al2Me6), ωB97M-V is off by a mean of 5 kJ/mol (3.1%), and passes the marks that were set beforehand.", "check_of_the_search": "Of 139 random reactions that were searched again, with 2.5 times the effort and other random starts, 0 of 263 species and 2 of 32 saddles came out over 4 kJ/mol lower. The largest fall in a barrier was 41 kJ/mol (13%). The reaction enthalpies moved by a mean of 0.1 kJ/mol (0.04%). That leaves out 1 whose repeat hadn't ended.", "products_less_reactants": {"enthalpy_at_298_K_kJ_per_mol": {"ωB97M-V": 265.4, "PBE0-D3(BJ)": 264.0, "r²SCAN-D4": 267.9, "ωB97M(2)": 262.5, "CCSD(T)": 268.6}, "agreement": "The 5 values agree on its sign. They span 6 kJ/mol, or 2% of ωB97M-V's.", "its_parts_kJ_per_mol": {"ωB97M-V electronic energy": 271.9, "spin–orbit shift": 0.0, "PBE0-D3(BJ) zero-point energy": -7.7, "heating to 298 K": 1.2}, "PBE0-D3(BJ)_entropy_at_298_K_J_per_mol_K": 191, "ωB97M-V_Gibbs_energy_at_1_bar_kJ_per_mol": {"298 K": 208, "500 K": 168, "700 K": 129}, "D3(BJ)_dispersion's_part_of_PBE0's_value_kJ_per_mol": 26.7}, "ceilings_on_the_rate": {"method": "A rough ceiling, as no path was searched: the equilibrium constant, times the rate at which the two products would rejoin if every collision of hard spheres 5 Å across did so, and at most kT/h. A barrier to rejoining, a change of spin or the need to line up makes the real rate lower, perhaps by powers of ten. It's the forward rate alone, in the high-pressure limit, so a small molecule at a reactor's pressure can be far slower, and a surface far faster. The rates aren't checked against measurements, and an error of 10 kJ/mol changes one 8-fold at 300 °C. The methods share their entropies, whose error can be tenfold too, and isn't in the spread.", "200 °C": {"log10_of_the_rate_per_s": {"ωB97M-V": -9.8, "PBE0-D3(BJ)": -9.6, "r²SCAN-D4": -10.0, "ωB97M(2)": -9.4, "CCSD(T)": -10.1}, "spread_across_methods_in_powers_of_ten": 0.7, "in_ωB97M-V": {"set_by": "the products' parting", "ΔH_kJ_per_mol": 263, "log10_of_the_prefactor_of_exp(−ΔH/RT)_per_s": 19.3}}, "300 °C": {"log10_of_the_rate_per_s": {"ωB97M-V": -4.7, "PBE0-D3(BJ)": -4.5, "r²SCAN-D4": -4.9, "ωB97M(2)": -4.4, "CCSD(T)": -5.0}, "spread_across_methods_in_powers_of_ten": 0.6, "in_ωB97M-V": {"set_by": "the products' parting", "ΔH_kJ_per_mol": 262, "log10_of_the_prefactor_of_exp(−ΔH/RT)_per_s": 19.2}}, "400 °C": {"log10_of_the_rate_per_s": {"ωB97M-V": -1.1, "PBE0-D3(BJ)": -1.0, "r²SCAN-D4": -1.3, "ωB97M(2)": -0.9, "CCSD(T)": -1.3}, "spread_across_methods_in_powers_of_ten": 0.5, "in_ωB97M-V": {"set_by": "the products' parting", "ΔH_kJ_per_mol": 260, "log10_of_the_prefactor_of_exp(−ΔH/RT)_per_s": 19.1}}}, "species": [{"species": "[Al(OMe)3]2", "name": "trimethoxoaluminium dimer", "formula": "C6H18Al2O6", "spin": "singlet", "starts_relaxed": {"by the learned potential": 72, "by DFT, until clearly higher": 2}, "in_PBE0-D3(BJ)": {"bonds_to_the_centre": [{"ligand": "OMe", "count": 4, "distances_Å": {"Al–O": 1.69}, "bond_order": 0.74, "relaxed_force_constant_N_per_m": 389, "ligand's_intrinsic_charge_e": -0.51}, {"ligand": "OMe", "count": 2, "binds": "bridging", "distances_Å": {"Al–O": [1.824, 1.831]}, "sum_of_those_bonds'_orders": 0.89, "ligand's_intrinsic_charge_e": -0.41}], "angles_degrees": {"O–Al–O": [82, 107, 110, 117, 118, 119]}, "distance_between_the_centres_Å": 2.768, "bond_order_between_the_centres": 0.03, "centre's_charge_e": {"intrinsic": 1.43, "Bader": 2.55}, "dipole_moment_D": 0.01, "highest_filled_level_eV": -7.52, "orbital_gap_eV": 7.19, "zero_point_energy_kJ_per_mol": 673.3, "entropy_at_298_K_J_per_mol_K": 659, "strongest_harmonic_infrared_bands_[cm⁻¹,km/mol]": [[715, 461], [1107, 454], [1169, 305], [1228, 574], [3063, 274]], "atoms_Å": "Al 0.000 0.000 0.000; C -2.714 -0.309 -0.759; O -1.683 0.146 0.064; H -3.178 0.527 -1.295; H -2.368 -1.036 -1.502; H -3.493 -0.789 -0.157; C 1.585 2.135 -1.214; O 0.962 1.555 -0.077; H 1.455 1.481 -2.077; H 2.651 2.262 -1.021; H 1.132 3.104 -1.426; C 1.987 -1.475 -1.315; O 0.652 -1.140 -1.073; H 2.695 -0.855 -0.750; H 2.176 -2.519 -1.044; H 2.221 -1.362 -2.380; Al 1.559 1.587 1.647; C 4.264 1.898 2.427; O 3.242 1.449 1.589; H 5.037 2.404 1.840; H 4.737 1.056 2.944; H 3.904 2.602 3.186; C -0.020 -0.550 2.861; O 0.601 0.029 1.723; H 0.106 0.108 3.721; H -1.085 -0.682 2.668; H 0.438 -1.516 3.077; C -0.440 3.051 2.954; O 0.897 2.724 2.717; H -0.674 2.950 4.019; H -1.143 2.418 2.396; H -0.637 4.090 2.668"}}, {"species": "Al(OMe)3", "name": "trimethoxoaluminium", "formula": "C3H9AlO3", "spin": "singlet", "starts_relaxed": {"by the learned potential": 32, "by DFT, until clearly higher": 1}, "in_PBE0-D3(BJ)": {"bonds_to_the_centre": [{"ligand": "OMe", "count": 3, "distances_Å": {"Al–O": 1.678}, "bond_order": 0.78, "relaxed_force_constant_N_per_m": 415, "ligand's_intrinsic_charge_e": -0.5}], "angles_degrees": {"O–Al–O": [120]}, "centre's_charge_e": {"intrinsic": 1.5, "Bader": 2.52}, "dipole_moment_D": 0.0, "highest_filled_level_eV": -7.93, "orbital_gap_eV": 7.35, "zero_point_energy_kJ_per_mol": 332.8, "entropy_at_298_K_J_per_mol_K": 425, "strongest_harmonic_infrared_bands_[cm⁻¹,km/mol]": [[807, 199], [1178, 355], [1231, 687], [3010, 262], [3079, 233]], "atoms_Å": "Al 0.000 0.000 0.000; C 0.391 -1.110 -2.571; O -0.105 -0.164 -1.667; H -0.436 -1.577 -3.115; H 1.042 -0.623 -3.303; H 0.964 -1.902 -2.077; C -1.494 2.382 0.299; O -0.738 1.299 0.763; H -1.625 2.366 -0.788; H -1.005 3.323 0.569; H -2.485 2.373 0.762; C 1.104 -1.271 2.272; O 0.843 -1.135 0.904; H 2.183 -1.274 2.448; H 0.701 -2.220 2.637; H 0.663 -0.462 2.865"}}], "notes_on_the_results": {"remarks": ["The dimer is bridged by 2 OMe."]}, "run_times": ["search over shapes, conformers and spins, with the learned potential OrbMol-v2, 2 runs (16 to 32 atoms): 85 to 969 s each on 4 vCPUs (AMD EPYC).", "PBE0-D3(BJ) relaxations and vibrations, in the DFT code (32 atoms): 398 s on 16 vCPUs (AMD EPYC).", "single points in four functionals, with PBE0's charges and bond orders, in the DFT code (32 atoms): 165 s on 16 vCPUs (AMD EPYC).", "PBE0-D3(BJ) relaxations and vibrations, in the DFT code (16 atoms): 43 s on 8 vCPUs (AMD EPYC).", "single points in four functionals, with PBE0's charges and bond orders, in the DFT code (16 atoms): 41 s on 8 vCPUs (AMD EPYC).", "CCSD(T) in a triple-zeta basis, and MP2 in a quadruple-zeta one, in the DFT code (32 atoms): 56 s on one H200.", "CCSD(T) in a triple-zeta basis, and MP2 in a quadruple-zeta one, in the DFT code (16 atoms): 94 s on 16 vCPUs (AMD EPYC)."]}